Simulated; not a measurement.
{"material": "amorphous SiO₂/largely crystalline HfO₂ with an oxide layer of 75% Nb and 25% B", "family": "dipole layers between amorphous silica and largely crystalline hafnia", "design": {"dopant": "Nb", "codopant": "B", "share": 25}, "added_cations_1e14_per_cm2": {"B": 1.81, "Nb": 5.44}, "method": "Learned potentials made this structure. NEP89 quenched the two films, and PET-MAD relaxed them, and then, with every mass set to 25 u, melted the middle of the stack at 5000 K, held it at 3200 K for 4.5 ps, cooled it to 1400 K in 9 ps and then to 100 K, and relaxed it. r²SCAN at 500 eV (PAW, Γ point, dipole correction) then relaxed it for up to 12 steps, towards 0.12 eV/Å. Atoms tagged 0 stayed where the potentials put them, and those tagged 2 moved as one body. The undoped stacks' and crystalline oxides' values were calculated beforehand in the DFT code, with the same PAW files. A threshold shift is the vacuum step of a blank, which is the same stack with a layer of HfO₂, less this stack's.", "check_against_measurements": "This method missed its check: for six elements, differences between mean shifts were 0.32 V off, where 0.25 was allowed and predicting no change gives 0.44. That supports a large change's direction, and not its size. The other quantities are unchecked. No measured shift was compared for B. No measured shift was compared for Nb.", "limits": "There is no silicon channel, gate metal or fixed charge, and the layer was put at the interface by hand. The potentials have no explicit long-range electrostatics. PET-MAD's energies favour large dipoles more than r²SCAN's do, so it probably exaggerates differences between layers. The slab's free faces can set its gap. The melt's height is fixed by an assumed volume for each oxide, which the added thickness mostly repeats.", "note": "This is one small glass. Its step scatters from glass to glass by 0.6 to 1.2 V, depending on the layer, so only the mean of many is a prediction. A state's shares are as the DFT code divides it among the atoms, and another division would give other shares.", "zero_of_the_shifts": "The blank only adds HfO₂ to HfO₂, which should shift nothing, yet its vacuum step lies 0.26 ± 0.05 V from that of the stack with no layer, for an unknown cause. So the zero of these shifts is unsure by about that much, and those from the blank were mostly more negative than the measured ones. This layer's mean shift is negative from the blank and positive from the stack with no layer, so the calculation doesn't show which way it moves a threshold.", "threshold_shift_of_all_cells_V": {"mean": -0.247, "standard_error": 0.063, "cells": 122, "mean_from_the_stack_with_no_layer": 0.011}, "r2SCAN": {"vacuum_step_hafnia_less_silica_eV": -1.508, "slab_gap_eV": 3.155, "highest_filled_state_shares": {"O": 0.94, "Si": 0.0, "Hf": 0.05, "Nb": 0.01, "B": 0.0}, "lowest_empty_state_shares": {"O": 0.32, "Si": 0.01, "Hf": 0.05, "Nb": 0.63, "B": 0.0}, "threshold_shift_V": -0.42, "largest_force_left_eV_per_angstrom": 0.541, "dopants": {"B": {"effective_coordination_number": 2.98, "oxygen_bond_angstrom": 1.376, "share_of_its_oxygens_on_Si": 0.0, "share_of_its_oxygens_on_Hf": 0.8}, "Nb": {"effective_coordination_number": 4.71, "oxygen_bond_angstrom": 1.918, "share_of_its_oxygens_on_Si": 0.3, "share_of_its_oxygens_on_Hf": 0.59}}, "Si_O_Si_bridges": 42, "oxygens_on_one_Si": 12, "O_O_bonds": 0}, "structure_from_the_learned_potentials": {"cell_angstrom": [10.5, 10.5, 29.0], "elements": "O O O O Si O O Si Si Si O O Si O O O O Si Si O O O O O Si Si O Si O O O O O Si Si Si O Si Si Si Si O O O O O O Si O O O O O O O O O O Si Si Si O O Si O O Si O O O Si O O O O O Hf O O Hf O O O O Hf O O O O O O O Hf O Hf O Hf O O Hf O O Hf Hf Hf Hf O Hf Hf O O Hf O O Hf O O O O O O Hf Hf O Hf O O O O O Hf Hf Hf O O Hf O Hf O O Hf O O O O Nb B B O O O O O O O O Nb Nb O Nb O Nb O O O O Nb O O O", "tags": "10110100000110001001000101100101011111111000110110010101111011101001000121111222212212211111221112221112111221121212212121112112121222221221122211111111111111111111111111", "positions_angstrom": [[2.504, 6.599, 10.022], [8.428, 9.501, 7.182], [1.37, 2.585, 9.239], [9.076, 8.959, 11.742], [6.46, 1.243, 5.705], [10.158, 8.657, 14.51], [7.334, 5.438, 5.422], [0.918, 10.482, 6.22], [5.293, 10.36, 7.95], [8.407, 6.592, 5.881], [3.147, 2.494, 5.788], [9.049, 4.455, 12.148], [7.879, 9.371, 10.708], [2.041, 4.934, 5.759], [6.105, 4.55, 7.672], [6.341, 0.931, 7.298], [4.965, 0.062, 9.542], [0.314, 2.493, 8.032], [7.405, 8.448, 7.877], [2.699, 9.359, 9.539], [0.814, 1.424, 6.942], [8.409, 8.034, 5.05], [5.873, 8.886, 7.489], [3.494, 5.563, 12.157], [0.693, 5.272, 6.626], [5.167, 8.686, 12.069], [5.301, 2.203, 12.205], [3.574, 0.929, 5.834], [9.287, 2.164, 8.425], [5.258, 2.938, 9.727], [3.861, 0.274, 7.309], [4.087, 9.9, 11.887], [2.281, 0.068, 5.322], [1.156, 9.301, 9.016], [2.655, 0.073, 16.045], [0.025, 5.074, 11.932], [7.766, 6.61, 12.921], [1.02, 6.49, 9.443], [8.835, 1.756, 9.994], [7.653, 5.0, 12.738], [3.579, 10.394, 10.432], [7.872, 6.982, 7.373], [10.147, 10.115, 5.271], [5.003, 0.852, 5.035], [6.603, 9.331, 11.7], [0.398, 7.988, 9.546], [0.218, 3.897, 7.291], [6.151, 3.052, 11.096], [2.562, 1.109, 10.926], [9.927, 5.966, 5.855], [1.153, 6.205, 7.854], [4.74, 5.376, 9.719], [7.592, 0.254, 5.045], [0.758, 3.056, 17.74], [3.555, 4.084, 7.799], [7.626, 2.601, 10.627], [4.787, 7.57, 10.976], [6.435, 4.513, 11.779], [1.075, 1.458, 10.364], [6.264, 4.364, 6.04], [3.888, 6.253, 10.744], [0.496, 0.11, 9.664], [1.258, 4.179, 12.503], [4.898, 4.13, 8.713], [10.146, 1.941, 11.014], [6.743, 2.852, 5.591], [3.355, 4.049, 6.173], [10.385, 5.777, 18.731], [0.94, 9.397, 7.424], [4.732, 4.597, 5.485], [8.635, 9.6, 5.572], [7.588, 8.377, 9.478], [4.618, 9.51, 22.149], [7.622, 6.085, 18.007], [0.734, 0.973, 19.425], [5.342, 5.678, 19.464], [10.191, 1.292, 17.622], [7.387, 0.763, 23.909], [2.089, 9.508, 21.943], [0.847, 2.51, 23.531], [7.386, 7.766, 23.921], [5.502, 8.973, 16.118], [7.386, 4.258, 23.915], [4.943, 4.264, 23.958], [0.44, 8.762, 16.28], [4.943, 7.758, 23.96], [4.622, 2.512, 22.144], [8.742, 8.042, 20.259], [4.204, 3.076, 14.995], [8.418, 4.197, 20.33], [1.748, 4.646, 15.44], [4.48, 6.679, 16.934], [6.092, 2.51, 23.538], [9.865, 9.509, 22.152], [3.998, 7.7, 15.112], [6.175, 0.988, 14.596], [4.609, 1.521, 18.534], [4.945, 0.762, 23.96], [7.338, 6.018, 21.96], [6.09, 9.51, 23.541], [7.135, 6.733, 15.661], [8.784, 0.442, 16.246], [6.242, 7.545, 17.359], [0.841, 6.01, 23.534], [1.964, 2.69, 19.596], [0.105, 9.536, 19.999], [3.425, 1.242, 20.125], [3.504, 7.76, 22.429], [6.086, 6.011, 23.541], [5.864, 4.308, 16.709], [7.376, 9.238, 17.846], [8.751, 7.762, 22.442], [1.049, 4.235, 20.316], [7.336, 9.512, 21.956], [7.514, 2.402, 19.809], [4.62, 6.012, 22.141], [10.199, 4.264, 23.962], [3.895, 5.685, 14.752], [2.14, 7.763, 23.907], [8.682, 0.451, 20.299], [9.867, 6.014, 22.148], [1.794, 6.002, 19.804], [7.162, 9.546, 19.839], [6.159, 0.741, 19.781], [3.506, 4.261, 22.426], [2.486, 8.909, 16.062], [3.597, 7.241, 20.172], [2.093, 2.513, 21.943], [5.685, 3.329, 19.463], [2.14, 4.257, 23.9], [3.808, 4.65, 16.534], [3.508, 0.76, 22.426], [8.754, 4.262, 22.441], [10.2, 0.762, 23.96], [9.869, 2.514, 22.148], [0.845, 9.508, 23.533], [1.011, 7.867, 19.953], [8.757, 0.761, 22.438], [2.14, 0.758, 23.897], [5.778, 7.95, 19.476], [8.686, 6.025, 19.599], [2.09, 6.017, 21.947], [10.198, 7.758, 23.965], [7.342, 2.516, 21.954], [7.604, 9.252, 14.38], [0.553, 4.971, 16.92], [4.868, 4.412, 19.727], [4.843, 6.94, 19.773], [10.218, 9.55, 18.033], [3.517, 0.422, 17.32], [8.227, 0.265, 10.012], [5.088, 8.155, 13.557], [8.609, 2.284, 18.247], [2.326, 7.432, 13.937], [2.321, 5.415, 17.895], [1.073, 0.444, 16.185], [8.708, 8.215, 13.444], [4.649, 1.698, 13.956], [0.148, 5.448, 10.328], [7.005, 10.451, 16.118], [3.467, 3.078, 17.968], [2.198, 5.627, 13.567], [3.303, 0.467, 14.6], [6.187, 1.177, 17.188], [7.393, 4.363, 14.226], [3.603, 4.291, 20.266], [7.441, 4.961, 16.023], [9.276, 4.479, 16.394], [0.359, 6.824, 16.446], [0.293, 6.357, 12.911]]}, "structure_after_r2SCAN": {"cell_angstrom": [10.5, 10.5, 29.0], "elements": "O O O O Si O O Si Si Si O O Si O O O O Si Si O O O O O Si Si O Si O O O O O Si Si Si O Si Si Si Si O O O O O O Si O O O O O O O O O O Si Si Si O O Si O O Si O O O Si O O O O O Hf O O Hf O O O O Hf O O O O O O O Hf O Hf O Hf O O Hf O O Hf Hf Hf Hf O Hf Hf O O Hf O O Hf O O O O O O Hf Hf O Hf O O O O O Hf Hf Hf O O Hf O Hf O O Hf O O O O Nb B B O O O O O O O O Nb Nb O Nb O Nb O O O O Nb O O O", "tags": "10110100000110001001000101100101011111111000110110010101111011101001000121111222212212211111221112221112111221121212212121112112121222221221122211111111111111111111111111", "positions_angstrom": [[2.635, 6.68, 9.909], [8.428, 9.501, 7.182], [1.392, 2.587, 9.226], [9.184, 8.772, 11.673], [6.46, 1.243, 5.705], [10.48, 8.532, 14.433], [7.334, 5.438, 5.422], [0.918, 10.482, 6.22], [5.293, 10.36, 7.95], [8.407, 6.592, 5.881], [3.147, 2.494, 5.788], [9.166, 4.349, 11.927], [7.972, 9.304, 10.723], [2.041, 4.934, 5.759], [6.105, 4.55, 7.672], [6.341, 0.931, 7.298], [5.001, 0.074, 9.543], [0.314, 2.493, 8.032], [7.405, 8.448, 7.877], [2.748, 9.373, 9.534], [0.814, 1.424, 6.942], [8.409, 8.034, 5.05], [5.873, 8.886, 7.489], [3.522, 5.748, 12.136], [0.693, 5.272, 6.626], [5.28, 8.662, 12.009], [5.447, 1.97, 12.098], [3.574, 0.929, 5.834], [9.287, 2.164, 8.425], [5.24, 2.899, 9.691], [3.861, 0.274, 7.309], [4.154, 9.853, 11.881], [2.281, 0.068, 5.322], [1.207, 9.315, 9.006], [3.187, -0.226, 16.021], [0.096, 5.102, 11.924], [7.872, 6.433, 12.793], [1.123, 6.527, 9.425], [8.904, 1.706, 9.99], [7.785, 4.832, 12.62], [3.631, 10.39, 10.442], [7.872, 6.982, 7.373], [10.147, 10.115, 5.271], [5.003, 0.852, 5.035], [6.694, 9.373, 11.707], [0.468, 8.002, 9.562], [0.218, 3.897, 7.291], [6.188, 2.941, 11.022], [2.616, 1.107, 10.928], [9.927, 5.966, 5.855], [1.153, 6.205, 7.854], [4.802, 5.338, 9.754], [7.592, 0.254, 5.045], [1.371, 2.621, 17.595], [3.555, 4.084, 7.799], [7.65, 2.523, 10.536], [4.932, 7.603, 10.853], [6.475, 4.358, 11.784], [1.134, 1.458, 10.357], [6.264, 4.364, 6.04], [3.977, 6.322, 10.687], [0.553, 0.123, 9.65], [1.339, 4.263, 12.58], [4.898, 4.13, 8.713], [10.208, 1.928, 11.015], [6.743, 2.852, 5.591], [3.355, 4.049, 6.173], [10.983, 5.328, 18.644], [0.94, 9.397, 7.424], [4.732, 4.597, 5.485], [8.635, 9.6, 5.572], [7.601, 8.361, 9.475], [5.334, 9.092, 21.971], [8.258, 5.646, 17.838], [1.38, 0.519, 19.243], [6.058, 5.275, 19.312], [10.812, 0.822, 17.421], [8.103, 0.346, 23.731], [2.805, 9.091, 21.765], [1.563, 2.093, 23.354], [8.103, 7.348, 23.743], [6.026, 8.581, 16.029], [8.102, 3.841, 23.737], [5.66, 3.847, 23.78], [1.095, 8.192, 15.963], [5.659, 7.341, 23.782], [5.338, 2.095, 21.966], [9.424, 7.638, 20.067], [4.693, 2.762, 14.918], [9.107, 3.769, 20.164], [2.119, 4.265, 15.28], [5.147, 6.271, 16.792], [6.808, 2.093, 23.36], [10.581, 9.092, 21.974], [4.477, 7.423, 15.164], [6.757, 0.755, 14.403], [5.279, 1.187, 18.404], [5.661, 0.345, 23.782], [8.054, 5.601, 21.782], [6.806, 9.092, 23.363], [7.847, 6.376, 15.518], [9.294, 0.162, 16.076], [6.92, 7.171, 17.179], [1.558, 5.593, 23.356], [2.6, 2.22, 19.438], [0.742, 9.081, 19.74], [4.11, 0.844, 19.997], [4.22, 7.343, 22.251], [6.802, 5.594, 23.363], [6.456, 3.944, 16.582], [8.004, 8.87, 17.645], [9.467, 7.345, 22.264], [1.753, 3.807, 20.137], [8.052, 9.094, 21.778], [8.202, 1.985, 19.642], [5.337, 5.595, 21.963], [10.915, 3.847, 23.784], [4.224, 5.417, 14.621], [2.856, 7.346, 23.729], [9.362, 0.028, 20.109], [10.583, 5.596, 21.97], [2.476, 5.588, 19.64], [7.826, 9.151, 19.656], [6.835, 0.338, 19.597], [4.223, 3.844, 22.248], [3.139, 8.623, 16.188], [4.295, 6.831, 19.994], [2.81, 2.096, 21.765], [6.372, 2.93, 19.31], [2.856, 3.84, 23.722], [4.413, 4.274, 16.409], [4.225, 0.343, 22.248], [9.471, 3.845, 22.263], [10.916, 0.344, 23.783], [10.585, 2.097, 21.97], [1.561, 9.091, 23.355], [1.685, 7.432, 19.78], [9.473, 0.344, 22.26], [2.856, 0.341, 23.719], [6.479, 7.541, 19.323], [9.256, 5.614, 19.464], [2.807, 5.6, 21.769], [10.914, 7.341, 23.787], [8.058, 2.099, 21.776], [7.967, 8.89, 14.281], [1.039, 4.504, 16.864], [5.561, 4.017, 19.569], [5.544, 6.532, 19.607], [10.896, 9.097, 17.77], [3.952, 0.234, 17.309], [8.377, 0.192, 10.058], [5.177, 8.015, 13.452], [9.252, 1.865, 18.073], [2.39, 7.177, 14.393], [2.886, 5.082, 17.671], [1.611, 0.102, 15.945], [9.111, 7.853, 13.308], [5.143, 1.363, 13.891], [0.344, 5.47, 10.353], [7.581, 10.091, 15.891], [4.124, 2.781, 17.861], [2.443, 5.459, 13.68], [3.893, 0.102, 14.592], [6.699, 0.79, 16.988], [7.773, 4.081, 14.085], [4.304, 3.916, 20.114], [8.04, 4.568, 15.886], [9.813, 3.925, 16.223], [0.646, 6.337, 16.309], [0.129, 6.389, 12.933]]}, "run_times": ["melt and quench of 2 cells with the learned potential PET-MAD, 64 runs (170 atoms): 2,084 to 5,626 s each on 4 vCPUs (AMD EPYC, Intel Xeon).", "r²SCAN relaxation, 126 runs (170 atoms): 123 to 1,141 s each on 16 vCPUs (AMD EPYC, Intel Xeon).", "HSE06 single point, 4 runs (170 atoms): 560 to 1,243 s each on 16 vCPUs (Intel Xeon)."]}